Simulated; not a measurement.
{"formula": "Sr2NbN3", "space_group": "C2/c", "property": "point defect", "of": {"defect": "Li on Sr's site", "site": ["Sr", "8f", 0.2414, 0.2017, 0.8578]}, "method": {"name": "r²SCAN supercell at one k-point, searched from several starting structures in PBEsol, corrected for its size, and set against HSE06's band edges", "program": "VASP 6.6.1, with our DFT code for the band edges and the permittivity, our DFT code for the search for higher spins, and pydefect 0.10.1 for the correction", "known_error": "Twenty-four acceptors' levels were 0.26 eV from measured ones on average, and mostly too deep, and localised holes were up to 0.8 eV too deep; formation energies were 0.5 eV off for Schottky and Frenkel pairs, nearly all in halides, and a like calculation of neutral oxygen vacancies was 0.8 eV off."}, "notes": ["The remaining notes are on the crystal's structure and ground state.", "The gap in r²SCAN is typically 20 to 30% too narrow, by our tests."], "caution": "Some of these results are doubtful; see the notes after them.", "values": {"host_band_gap_eV": 3.36, "stable_charges": null, "transition_levels": [{"charges": "+2/+1", "above_valence_band_eV": null, "below_conduction_band_eV": null}, {"charges": "+1/0", "above_valence_band_eV": null, "below_conduction_band_eV": null}, {"charges": "0/-1", "above_valence_band_eV": null, "below_conduction_band_eV": null}], "formation_energy_with_fermi_level_at_valence_band_top_eV": {"+2": null, "+1": null, "0": 2.37, "-1": 2.92}, "formation_energy_with_fermi_level_in_mid_gap_eV": 1.24, "growth_for_these_energies": {"favours_the_defect": "most", "chemical_potentials_from_elements_at_0_K_eV": {"Li": -0.67, "Sr": -1.35}, "in_equilibrium_with": ["N₂ gas at 1000 K and 1 bar", "solid Li₇NbN₄", "solid LiNb₃N₄ from our own calculations"]}, "unpaired_electrons": {"+2": null, "+1": 0, "0": 1, "-1": 0}, "capture_of_a_carrier": {"charge_before": 0, "captures": "electron", "zero_phonon_line_eV": 2.81, "relaxation_energy_eV": 0.41, "mean_phonon_energy_meV": 60, "huang_rhys_factor": 6.9, "classical_barrier_to_nonradiative_capture_eV": 3.47, "emission_peak_if_radiative_eV": 2.4, "emission_width_at_300_K_eV": 0.41}}, "structure": {"cell": {"a": 6.022, "b": 11.237, "c": 12.567, "beta": 92.53}, "sites": [["Sr", "8f", 0.2301, 0.1157, 0.4227], ["Sr", "8f", 0.2414, 0.2017, 0.8578], ["Nb", "8f", 0.2333, 0.4987, 0.3368], ["N", "4e", 0, 0.5874, 0.25], ["N", "4e", 0, 0.998, 0.25], ["N", "8f", 0.1669, 0.338, 0.3749], ["N", "8f", 0.2097, 0.0929, 0.0406]], "relaxed_in": "r²SCAN", "starting_structure": "a calculated one from the Materials Project"}, "ground_state": {"method": "r²SCAN", "program": "our DFT code", "energy_above_hull_meV_per_atom": 0, "magnetic_order": "none"}, "notes_on_the_results": {"notes": ["Charges from +3 to −1 were calculated, in a supercell of 72 atoms whose images lie 10.6 Å apart. There, at one mean-value k-point, away from Γ, VASP relaxed 17 defect structures with PBEsol, and then, with r²SCAN, the best at each charge that the defect held. A relaxation stops, often at its first step in the second functional, once it is predicted to gain under 4 meV more in the first or 8 meV in the second, and that gain is counted. One that runs out of steps may have up to 50 meV left. The size correction (after Kumagai and Oba) uses a static permittivity of 13.2 to 16.3 by axis. Of two sites it is on the one that is lowest at a charge of −1, by 0.30 eV in PBEsol. Its other charges were started only there, and on another site its levels may differ.", "Aligned by the mean electrostatic potential, HSE06's valence-band top lies 0.47 eV below r²SCAN's, and its conduction-band bottom 0.20 eV above r²SCAN's, whose gap is 2.68 eV with the supercell's settings. Unless it is said below, a deep level stays put while those edges move, so its depth changes by that edge's shift.", "At the level (0/−1) the hole is localised on a single N (one with 1 Nb and 3 Sr neighbours). Its energy is taken from the orbital that it empties, in the distorted cell with that orbital filled, since r²SCAN would spread it out, and moves with the valence-band top from r²SCAN to HSE06.", "At a charge of −1, it has 3 N at 2.08 to 2.41 Å, where Sr had 6 N at 2.60 to 3.06 Å (of which 3 N are now 3.72 to 3.81 Å away), and lies 0.9 Å off the site. At a charge of +2, with one unpaired electron and 75% of the atoms' spin on two N, it has 3 N at 2.04 to 2.16 Å, where Sr had 6 N at 2.60 to 3.06 Å (of which 3 N are now 3.75 to 3.91 Å away), and lies 0.9 Å off the site, and one N atom has moved 2.0 Å towards the defect's site, and two N have formed a bond of 1.37 Å. At a charge of 0 the defect has the localised hole. 49% of its orbital is on one N, with 19% on another N nearby. The first N's bond to Nb, of 1.92 Å, lengthens by 0.05 Å, and its 3 bonds to Sr, of 2.54 to 2.58 Å, lengthen by 0.06 Å.", "Where a closed shell's last filled and first empty orbitals lay close in energy and were at least partly localised, our DFT code relaxed it in r²SCAN both without spin and as a triplet. For the charge of +3, where they lay 0.54 eV apart, the triplet was then relaxed in VASP too, and there it lies 0.23 eV lower than the closed shell, and so takes its place. No state with opposed spins and no net moment was sought.", "At a charge of 0 the defect can capture an electron from the conduction-band bottom, which frees 2.81 eV. The atoms then move, by 2.2 amu^½ Å in mass-weighted distance, and give 0.41 eV to phonons, so the emission peaks at 2.40 eV. Of that relaxation, 0.17 eV is the correction for the cell's size, mostly for the ions' polarisation beyond it. The motion and its forces are only those within the cell. By the forces that set off that motion, the phonons' mean energy is 60 meV, and so the Huang–Rhys factor is 6.9. That makes the band 0.37 eV wide at half its height in the cold, and 0.41 eV at 300 K. The two states' parabolas cross 3.5 eV up, which is the classical barrier to capture without light. Any error in HSE06's gap passes into these energies. Stiff modes rule the phonons' mean energy, so the Huang–Rhys factor is a lower bound. The electron is taken from its band's edge, though by this method it first traps itself in this crystal, by perhaps 0.20 eV, which would lower the zero-phonon line by as much. In our tests in GaN, this method's emission peaks were 0.15 to 0.9 eV too low.", "A state at a charge of +3 isn't counted, since this method can't put a further, loosely held hole on the same footing as the trapped first one.", "The closed shell at a charge of +1 came out unstable beside a stable open one, from whose structure it wasn't started. So a lower form or spin of it may have been missed, and its energy and levels aren't settled.", "These numbers aren't settled, and are only for information. With the Fermi level at the valence-band top, the formation energy came out at 2.32 eV at a charge of +1.", "N₂ is taken as no richer than at 1000 K and 1 bar, and all else is at 0 K. With the Fermi level less than 0.44 eV below the conduction-band bottom its energy is below zero, so it would form until it had pushed the Fermi level back.", "Its structure at a charge of +1 isn't described here, and may differ by bonds that are broken or made. Only the nearest neighbours are listed, so longer bonds may be left out. HSE06 often makes so wide a gap too narrow, by a few tenths of an eV or, in the widest, by over 2 eV, so levels may lie further from one edge or both than is given, and one just inside the true gap may be missed. The edges' error also passes into the formation energies of charged states, and of those with a shallow or localised carrier.", "With two or more holes, this defect may have a lower structure than the search found, since the atoms around it can then bond or move in more ways than were tried. So the values that this is likeliest to change aren't given, and the others are for the structures that were found.", "The remaining notes are on the crystal's structure and ground state.", "Learned potentials relaxed some other structures of this formula and put them higher, and DFT didn't calculate them, so one may still be lower."]}, "run_times": {"this_property": ["Our DFT code, r²SCAN single point (24 atoms, 24 k-points): 12 s on 4 vCPUs (AMD EPYC).", "Our DFT code, HSE06 single point with band energies (24 atoms, 24 k-points, bands at 6 k-points): 3.8 min on 16 vCPUs (AMD EPYC).", "Our DFT code, r²SCAN single point with band energies (24 atoms, 50 k-points, bands at 4 k-points): 10 s on 16 vCPUs (AMD EPYC).", "Our DFT code, r²SCAN DFPT Γ-point phonons, permittivity and Born charges with their ground state (24 atoms, 40 k-points, further k-points of its own for the field's response): 2.0 min on 16 vCPUs (AMD EPYC).", "pydefect, finite-size charge corrections, 28 runs: 2 to 5 s each on 4 vCPUs, summing to 80 s.", "Our DFT code, r²SCAN relaxation of a supercell's atoms, to compare its spins, 2 runs (72 atoms, 1 k-point): 1.7 min (4 steps) and 8.6 min (spin-polarised, 14 steps) on 4 vCPUs (Intel Xeon).", "Its runs, timed or not, include those on the perfect crystal, and any on an element, but not those behind its hull of competing phases."]}}